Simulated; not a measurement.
{"formula": "YSbS3", "space_group": "P2_1/m", "property": "point defect", "of": {"defect": "Sb on Y's site"}, "method": {"name": "HSE06 supercell at one k-point, with the atoms held where r²SCAN+rVV10 left them after a search in PBEsol, and corrected for its size", "program": "VASP 6.6.1, with our DFT code for the band gap and the permittivities, and pydefect 0.10.1 for the correction"}, "notes": ["Charges from +2 to 0 were calculated, in a supercell of 50 atoms whose images lie 11.0 Å apart. There, at one mean-value k-point, away from Γ, VASP relaxed ten defect structures with PBEsol, and then, with r²SCAN+rVV10, the best at each charge that the defect held. A relaxation stops, often at its first step in the second functional, once it is predicted to gain under 4 meV more in the first or 8 meV in the second, and that gain is counted. One that runs out of steps may have up to 50 meV left. The size correction (after Kumagai and Oba) uses a static permittivity of 14 to 41 by axis.", "Only the nearest neighbours are listed, so longer bonds may be left out.", "The remaining notes are on the crystal's structure and ground state.", "Without spin–orbit coupling, a narrow gap in r²SCAN+rVV10 of a compound of Sb, Te, Hg or Tl can be too wide as well as too narrow."], "caution": "Some of these results are doubtful; see the notes after them.", "structure": {"cell": {"a": 7.529, "b": 3.992, "c": 7.664, "beta": 94.54}, "sites": [["Y", "2e", 0.0853, 0.25, 0.241], ["Sb", "2e", 0.4096, 0.25, 0.8234], ["S", "2e", 0.1298, 0.25, 0.6258], ["S", "2e", 0.462, 0.25, 0.3345], ["S", "2e", 0.8115, 0.25, 0.9727]], "relaxed_in": "r²SCAN+rVV10", "starting_structure": "a calculated one from the Alexandria database"}, "values": {"host_band_gap_eV": 1.38, "stable_charges": [0], "further_charges_may_be_stable": true, "transition_levels": []}, "ground_state": {"method": "r²SCAN+rVV10", "program": "our DFT code", "energy_above_hull_meV_per_atom": 32, "magnetic_order": "none"}, "notes_on_the_results": {"notes": ["VASP then ran HSE06 on one of the defect's structures and on the perfect cell, with the atoms held. Those are the states that were stable in r²SCAN or might become so, and the hybrid hasn't tested any other charge. The valence-band top is the perfect cell's highest level, moved by r²SCAN's step from its k-point to the true top, and the gap of 1.4 eV is HSE06's by our DFT code. These values leave out spin–orbit coupling, which narrows the ground state's gap by 0.02 eV.", "The defect is neutral at every Fermi level, with no level found in the gap. No positive state was found to be stable in the gap. No negative state was found to be stable in the gap.", "Counting from the valence-band top, the study from r²SCAN+rVV10's energies, in the same gap, has no level in the gap.", "At a charge of 0, it has 6 S at 2.56 to 3.05 Å, where Y had 7 S at 2.73 to 2.94 Å (of which 1 S is now 3.27 Å away), and lies 0.3 Å off the site.", "No run was made at a negative charge, since the search stops where PBEsol shows no level of the defect's own for more electrons, so such a state isn't ruled out.", "The remaining notes are on the crystal's structure and ground state.", "The crystal's relaxation moved far from the starting structure.", "The crystal's strongest bonds, judged by their lengths, formed layers before its relaxation, and now form a three-dimensional network."], "on_the_method": {"known_error": "This sort of defect wasn't checked systematically, but donors' levels deeper than 0.1 eV were 0.3 eV from measured ones on average, and anion vacancies' 0.5 eV."}}, "run_times": {"this_property": ["Our DFT code, r²SCAN single point, 2 runs (10 atoms): 9 s (40 k-points) and 15 s (168 k-points) on 4 vCPUs (AMD EPYC).", "Our DFT code, r²SCAN single point with band energies (10 atoms, 40 k-points, bands at 93 k-points): 6 s on 16 vCPUs (AMD EPYC).", "Our DFT code, r²SCAN single point with band energies (10 atoms, 40 k-points, bands at 11 k-points): 7 s on 4 vCPUs (AMD EPYC).", "Our DFT code, HSE06 single point with band energies (10 atoms, 72 k-points, bands at 1 k-point): 77 s on 16 vCPUs (Intel Xeon).", "Our DFT code, r²SCAN single point with band energies (10 atoms, 96 k-points, bands at 4 k-points): 10 s on 4 vCPUs (Intel Xeon).", "Our DFT code, r²SCAN DFPT Γ-point phonons, permittivity and Born charges with their ground state (10 atoms, 90 k-points, further k-points of its own for the field's response): 66 s on 16 vCPUs (Intel Xeon).", "pydefect, finite-size charge corrections, 5 runs: 2 s each on 4 vCPUs (Intel Xeon), summing to 10 s.", "Its runs, timed or not, include those on the perfect crystal, and the semilocal search for the defect's structures."]}}